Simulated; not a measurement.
{"property": "how strain changes a hop's barrier", "host": "polar Hf0.5Zr0.5O2 with its cations ordered", "formula": "HfZrO4", "defect": "an interstitial Be", "symbol": "Be_i", "method": "Plane-wave PAW DFT, in a supercell of 144 sites with one k-point away from Γ, Gaussian smearing of 0.01 eV and no symmetry, at 0 K and without vibrations, dispersion or spin–orbit coupling. The starts are the lowest form and the highest saddle of the lowest path for long-range travel that a search with elastic bands had found in r²SCAN, without strain and with an older build. r²SCAN relaxed the atoms to 0.005 eV/Å without strain, and to 0.01 at each strain of the series. The saddle, to twice those forces, came from a minimum-mode search that tested its curvature and order once but not its ends, and was mostly followed by relaxations across that mode and our own Newton steps along it. HSE06 and PBEsol each moved the atoms again, without strain. Each method has its own lattice and elastic constants, and its cutoff's middle is 570 eV in r²SCAN, 510 eV in HSE06 and 510 eV in PBEsol. Each relaxed cell was searched for lower electronic states. A strained one starts from the unstrained structure and magnetic order, so another form may come lower under strain. Dipoles come from the stress less the perfect supercell's, averaged over the defect's own symmetry. Charged formation energies have Kumagai and Oba's correction, with r²SCAN's static permittivity and its slope in the strain. Their dipoles take the band edge's own slope, in place of the program's estimated offset. A barrier is a plain difference of energies.", "known_error": "This kind missed its check against measurements. The main methods missed five measured migration volumes, all small, by 93% of their mean size on average. Only one was in a host with a gap, germanium, where r²SCAN has the right sign but over twice the size. No saddle's anisotropy was checked. A migration volume can depend on the supercell's size, mostly in oxides and Ge. In r²SCAN a larger supercell changed 13 of 77 migration volumes by over 10% and 0.5 Å³, with a median of 19% among those. Ten of them were among the 32 in oxides, and two among the five in Ge.", "definitions": "Strain and stress are positive in tension. The conventional cell's a lies along x and its b in the plane of x and y, and tensors are listed as xx, yy, zz, yz, xz and xy. The elastic dipole is minus the formation energy's slope in the strain, with the atoms' chemical potentials fixed. The relaxation volume is that energy's slope in the pressure, where 1 Å³ is 6.24 meV/GPa. It's the crystal's change of volume at a fixed number of sites. An atom's listed neighbours are only its nearest, and may leave out bonds that are over about a tenth longer. A charged defect's values depend on where its electrons go, and have the Fermi level tied to the valence band's top unless they name the conduction band. Where a strain splits either edge, dipoles and slopes take its mean. The barrier is the saddle's energy over the lowest form's, which needn't lie beside it, and leaves out the defect's formation. The migration dipole is the saddle's less the mean over the lowest form's orientations, and a positive migration volume means that pressure raises the barrier. Under biaxial strain the crystal is a film on the named plane with a free face, and under uniaxial stress a bar along the named direction with free sides, both by linear elasticity.", "notes": ["Another saddle on the path lay within 0.15 eV of this one, and could become the highest under strain.", "Another form lay within 0.15 eV of the lowest, and could fall below it under strain.", "This charge needn't be the stable one at a given Fermi level.", "Without strain, one such path runs only along one line, or any equivalent one, and the search found none as low that spreads further."], "host_crystal": {"space_group": "Pc", "a_b_c_Å": {"r²SCAN": [5.265, 5.051, 5.078], "HSE06": [5.256, 5.046, 5.072], "PBEsol": [5.242, 5.034, 5.056]}, "β_in_r²SCAN_degrees": 90.2, "volume_per_atom_Å3": {"r²SCAN": 11.25, "HSE06": 11.21, "PBEsol": 11.12}, "bulk_modulus_GPa": {"r²SCAN": 214, "HSE06": 215, "PBEsol": 215}, "elastic_constants_in_r²SCAN_GPa": {"C11": 374, "C12": 143, "C13": 108, "C15": -1, "C22": 404, "C23": 130, "C25": 3, "C33": 395, "C35": 2, "C44": 92, "C46": -2, "C55": 89, "C66": 130}, "band_gap_eV": {"r²SCAN": 4.47, "HSE06": 5.63, "PBEsol": 3.93}, "gap_under_pressure_meV_per_GPa": {"r²SCAN": 13.0, "HSE06": 10.9, "PBEsol": 14.0}}, "lowest_form": {"charge": 2, "net_spin_μB": 0, "structure_in_r²SCAN": {"point_group_within_0.1_Å": "1", "in_words": "One Be lies between the sites, with 4 O at 1.55 to 1.71 Å. The host's other largest moves are O by 0.40 Å and Hf by 0.32 Å.", "nearest_atoms_Å": ["Be 0.00 0.00 0.00", "O -1.37 -0.65 -0.31", "O 0.38 1.18 -1.04", "O 1.05 -1.23 -0.29", "O 0.50 0.96 1.32", "Hf 2.35 0.28 0.32"]}, "Bader_charges_and_volumes_in_r²SCAN": "Be +1.74 e and 1.3 Å³; the perfect host's Hf +2.73 e and 9.8 Å³; the perfect host's O -1.36 e and 12.0 Å³; the perfect host's Zr +2.70 e and 9.9 Å³", "elastic_dipole_eV": {"r²SCAN": [14.0, -2.2, 3.8, -4.0, 2.6, -0.5], "HSE06": [14.3, -1.9, 4.4, -4.1, 2.8, -0.3], "PBEsol": [13.6, -2.2, 2.8, -3.7, 1.7, -0.3]}, "relaxation_volume_Å3": {"r²SCAN": 4.3, "HSE06": 4.7, "PBEsol": 3.6}, "relaxation_volume_with_the_Fermi_level_at_the_conduction_band_Å3": {"r²SCAN": 8.4, "HSE06": 8.2, "PBEsol": 8.1}}, "saddle": {"charge": 2, "net_spin_μB": 0, "structure_in_r²SCAN": {"point_group_within_0.1_Å": "1", "in_words": "One Be lies between the sites, with 3 O at 1.49 to 1.57 Å and 1 Zr at 2.32 Å. The host's other largest moves are O by 0.40 Å, Zr by 0.35 Å and O by 0.31 Å.", "nearest_atoms_Å": ["Be 0.00 0.00 0.00", "O 0.62 -0.87 1.04", "O -0.63 -0.73 -1.24", "O -0.09 1.53 0.33", "Zr -1.83 0.99 -1.03"]}, "Bader_charges_and_volumes_in_r²SCAN": "Be +1.73 e and 1.3 Å³", "elastic_dipole_eV": {"r²SCAN": [13.0, -1.5, 3.8, -0.6, 5.4, -3.7], "HSE06": [13.3, -1.3, 4.4, -0.6, 5.4, -3.7], "PBEsol": [12.3, -1.7, 2.8, -0.7, 5.2, -3.5]}, "relaxation_volume_Å3": {"r²SCAN": 4.1, "HSE06": 4.5, "PBEsol": 3.4}, "relaxation_volume_with_the_Fermi_level_at_the_conduction_band_Å3": {"r²SCAN": 8.3, "HSE06": 8.0, "PBEsol": 7.9}}, "hop": {"largest_moves_between_its_ends": "Be by (1.1, -0.4, -1.9) Å", "barrier_eV": {"r²SCAN": 0.96, "HSE06": 0.93, "PBEsol": 0.89}, "migration_dipole_eV": {"r²SCAN": [-0.9, 0.7, 0.0, -0.6, 2.8, -3.7], "HSE06": [-1.0, 0.6, 0.0, -0.6, 2.6, -3.7], "PBEsol": [-1.2, 0.6, 0.0, -0.7, 3.5, -3.5]}, "migration_volume_Å3": {"r²SCAN": -0.1, "HSE06": -0.2, "PBEsol": -0.2}, "slopes_of_the_barrier": {"meV_per_%_of_biaxial_strain": {"(0 0 1)": {"r²SCAN": 3, "HSE06": 4, "PBEsol": 6}}, "meV_per_%_of_strain_under_uniaxial_stress": {"[1 0 0]": {"r²SCAN": 11, "HSE06": 11, "PBEsol": 13}}}, "classical_rates_with_an_assumed_prefactor_of_1e13_per_s": {"at_400_°C": {"log10_of_hops_per_s": {"r²SCAN": 5.8, "HSE06": 6.0, "PBEsol": 6.3}, "factor_at_1_GPa_of_pressure": {"r²SCAN": 1.0, "HSE06": 1.0, "PBEsol": 1.0}, "range_of_the_methods_in_decades": 0.5}}}, "agreement_of_the_methods": "Each of the defect's volumes and slopes has 3 methods. Of the 5 that aren't close to zero, they agree on every sign, and their range is a median 19% of the largest size.", "series_in_r²SCAN": {"hydrostatic_pressure": {"volume_change_%": [-1.5, 0.0, 1.5], "pressure_GPa": [3.35, 0.0, -3.07], "lowest_form": {"mean_distance_from_Be_to_its_4_nearest_O_Å": [1.626, 1.631, 1.635]}, "saddle": {"mean_distance_from_Be_to_its_3_nearest_O_Å": [1.546, 1.545, 1.545]}, "barrier_eV": [0.958, 0.96, 0.963]}, "biaxial_strain_on_(0 0 1)": {"strain_%": [-2.0, -1.0, 0.0, 1.0, 2.0], "stress_GPa": [-10.07, -4.84, 0.0, 4.34, 8.03], "volume_change_per_unit_strain": 1.4, "lowest_form": {"mean_distance_from_Be_to_its_4_nearest_O_Å": [1.618, 1.625, 1.631, 1.637, 1.644]}, "saddle": {"mean_distance_from_Be_to_its_3_nearest_O_Å": [1.541, 1.543, 1.545, 1.548, 1.551]}, "barrier_eV": [0.936, 0.953, 0.96, 0.961, 0.957]}, "uniaxial_stress_along_[1 0 0]": {"strain_%": [-1.0, 0.0, 1.0], "stress_GPa": [-3.23, 0.0, 3.01], "volume_change_per_unit_strain": 0.53, "lowest_form": {"mean_distance_from_Be_to_its_4_nearest_O_Å": [1.629, 1.631, 1.633]}, "saddle": {"mean_distance_from_Be_to_its_3_nearest_O_Å": [1.546, 1.545, 1.545]}, "barrier_eV": [0.949, 0.96, 0.971]}}, "run_times": ["r²SCAN relaxation and search for lower states of the perfect supercell, in the DFT code (144 atoms): 185 s on 8 vCPUs (AMD EPYC).", "r²SCAN relaxation and search for lower states, in the DFT code (145 atoms): 249 s on 8 vCPUs (AMD EPYC).", "r²SCAN relaxations and searches for lower states under strain of the perfect supercell, in the DFT code, 3 runs (144 atoms): 378 to 863 s each on 8 vCPUs (AMD EPYC).", "r²SCAN relaxations and searches for lower states under strain, in the DFT code (145 atoms): 2,706 s on 8 vCPUs (Intel Xeon).", "r²SCAN saddle search and search for lower states, in the DFT code (145 atoms): 766 s on 8 vCPUs (AMD EPYC).", "r²SCAN saddle searches and searches for lower states under strain, in the DFT code (145 atoms): 3,870 s on 8 vCPUs (Intel Xeon).", "HSE06 relaxation and search for lower states of the perfect supercell, in the DFT code (144 atoms): 38 s on one H100.", "HSE06 relaxation and search for lower states, in the DFT code (145 atoms): 36 s on one H200.", "HSE06 saddle search and search for lower states, in the DFT code (145 atoms): 40 s on one H200.", "PBEsol relaxation and search for lower states of the perfect supercell, in the DFT code (144 atoms): 92 s on 8 vCPUs (AMD EPYC).", "PBEsol relaxation and search for lower states, in the DFT code (145 atoms): 108 s on 8 vCPUs (AMD EPYC).", "PBEsol saddle search and search for lower states, in the DFT code (145 atoms): 128 s on 8 vCPUs (AMD EPYC)."]}